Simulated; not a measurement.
{"formula": "La4IrSe2S", "space_group": "P2/m", "property": "orbital make-up of the electronic states", "method": {"name": "r²SCAN+rVV10, with Löwdin's projections of the states", "program": "our DFT code", "known_error": "In our tests on 61 crystals, our DFT code and VASP agreed within 0.05 eV on a centre and 1 point on a share nine times in ten, but another choice of orbitals often changes a share by 10 to 60% of itself, and typically moves a centre by 0.1 eV, or by 0.3 for an early metal's d and 0.7 for a metal's p."}, "notes": ["Our DFT code projects the states on free atoms' orbitals, made orthogonal by Löwdin's method, and our own script averages over energy, so counts and shares are approximate.", "A shell's centre is the mean energy of the middle 80% of its filled states, over all its element's atoms, and its marks are the means around their 10% and 90% points. Its count includes its share of the bonds, so a formally empty shell has one too.", "Energies are from the Fermi level, and states are counted down to −12 eV, or −17 for La 5d, Se 4p and S 3p. A shell may have gaps between its marks, so its centre is a mean and needn't be a level. Weight in a distant band can pull a mark far out, and the centre too.", "Densities of states are of both spins, and are converged to about 5%, except beside narrow peaks and in dips. Those at the Fermi level are averaged over about 0.1 eV, so beside a steep edge they take in its tail.", "The rest of the states lies in shells that aren't named, such as most elements' outer s, or in no orbital, as between the atoms. Most metals' empty p shells aren't projected on, so their neighbours' counts and shares take in part of that weight.", "The d shell of La is wide enough to take in part of the neighbours' states, so its weight in the filled states and at the Fermi level can be too high.", "The f shell of La is empty in the free atom, so its count is mixed in from other states, and its weight in the filled states and at the Fermi level depends much on the projection.", "These states are calculated without spin–orbit coupling, which would split Ir 5d and Se 4p."], "structure": {"cell": {"a": 7.447, "b": 4.172, "c": 7.538, "beta": 110.12}, "sites": [["La", "2m", 0.2558, 0, 0.7592], ["La", "2n", 0.2266, 0.5, 0.2216], ["Ir", "1a", 0, 0, 0], ["Se", "1f", 0, 0.5, 0.5], ["Se", "1g", 0.5, 0, 0.5], ["S", "1e", 0.5, 0.5, 0]], "relaxed_in": "r²SCAN+rVV10", "starting_structure": "a calculated one from the Alexandria database"}, "values": {"filled_shells": {"La 5d": {"electrons_per_atom": 2.0, "centre_eV": -2.95, "lower_mark_eV": null, "upper_mark_eV": -0.2}, "La 4f": {"electrons_per_atom": 0.2, "centre_eV": -2.52, "lower_mark_eV": -4.2, "upper_mark_eV": -0.2}, "Ir 5d": {"electrons_per_atom": 8.0, "centre_eV": -2.58, "lower_mark_eV": -3.3, "upper_mark_eV": -2.2}, "Se 4p": {"electrons_per_atom": 4.5, "centre_eV": -4.0, "lower_mark_eV": -4.8, "upper_mark_eV": -2.9}, "S 3p": {"electrons_per_atom": 4.5, "centre_eV": -4.4, "lower_mark_eV": -5.1, "upper_mark_eV": -3.6}}, "states_at_the_fermi_level_per_eV_per_atom": 0.63, "mean_states_per_eV_per_atom_in_ranges_from_the_fermi_level": {"−1.5 to 0 eV": 0.25, "−0.3 to 0 eV": 0.81, "0 to 0.3 eV": 0.63, "0 to 1.5 eV": 0.73}, "shares_at_the_fermi_level_percent": {"La 5d": 72, "La 4f": 7, "Ir 5d": 4, "Se 4p": 3, "S 3p": 1, "the rest": 13}, "states_at_the_fermi_level_per_eV_per_atom_of_its_element": {"La 5d": 0.9, "La 4f": 0.093, "Ir 5d": 0.21, "Se 4p": 0.075, "S 3p": 0.053}}, "ground_state": {"method": "r²SCAN+rVV10", "program": "our DFT code", "energy_above_hull_meV_per_atom": 16, "magnetic_order": "none"}, "notes_on_the_results": {"notes": ["Part of La 5d lies far down, among the s bands, which pull its lower mark down to −7.4 eV, so that isn't given as a value.", "Within 1.5 eV of the Fermi level the density of states, per eV and atom and averaged over about 0.1 eV, is highest (1.49) at the upper end of that range. Unaveraged, it is under 0.002, as in a gap or a very light band, from about −2.03 to −0.88 eV."]}, "run_times": {"this_property": ["Our DFT code, r²SCAN+rVV10 single point with density of states (8 atoms, 225 k-points, 1,600-point k-mesh for the density of states): 48 s on 16 vCPUs (AMD EPYC)."]}}